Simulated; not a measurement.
{"formula": "LiBa2Pd4Bi3", "space_group": "P-4m2", "property": "Bader charges", "method": {"name": "r²SCAN+rVV10, with Bader's analysis of the density", "program": "our DFT code", "known_error": "In our tests on over 100 crystals, our DFT code's and VASP's mean charges of an element differed by 0.01 e in the median, and by about 0.3 e at most, in perchlorates, where our DFT code's match a calculation with all the electrons."}, "notes": ["Sites are numbered by element in the order of the structure's list, and are given only where an element's atoms differ by 0.05 e or more.", "A Bader charge is not an oxidation state: in a salt it's usually smaller, and in an alloy it also counts how the atoms share the space.", "Our own script averages the atoms' charges, and gives any maximum of the density on a bond between two like atoms of a non-metal or metalloid to those atoms.", "Electrons between the atoms, as in an electride, count as an atom's unless the density has a maximum there.", "The values leave out spin–orbit coupling."], "structure": {"cell": {"a": 4.766, "c": 10.943}, "sites": [["Li", "1a", 0, 0, 0], ["Ba", "2g", 0, 0.5, 0.2524], ["Pd", "1c", 0.5, 0.5, 0.5], ["Pd", "1d", 0, 0, 0.5], ["Pd", "2g", 0, 0.5, 0.8777], ["Bi", "1b", 0.5, 0.5, 0], ["Bi", "2g", 0, 0.5, 0.6273]], "relaxed_in": "r²SCAN+rVV10", "starting_structure": "a calculated one from the Alexandria database"}, "values": {"mean_charges_e": {"Li": 0.87, "Ba": 1.27, "Pd": -0.74, "Bi": -0.16}, "charges_of_unlike_sites_e": {"Pd1": -0.53, "Pd2": -0.54, "Pd3": -0.94, "Bi1": -0.34, "Bi2": -0.07}, "mean_basin_volumes_Å3": {"Li": 4.1, "Ba": 27.2, "Pd": 25.9, "Bi": 28.9}}, "ground_state": {"method": "r²SCAN+rVV10", "program": "our DFT code", "energy_above_hull_meV_per_atom": 11, "magnetic_order": "none"}, "run_times": {"this_property": ["Our DFT code, r²SCAN+rVV10 single point with Bader charges (10 atoms, 384 k-points): 74 s on 4 vCPUs (Intel Xeon)."]}}